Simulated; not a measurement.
{"material": "amorphous Hf₀.₈P₀.₂O₂.₁ on Ge", "family": "amorphous insulators on silicon, germanium and other cubic channels", "design": {"channel": "Ge", "host": "Hf", "guest": "P", "share": 0.2, "nitrogen": 0}, "what": "one cell of amorphous Hf₀.₈P₀.₂O₂.₁", "formula": "Hf24O63P6", "method": "Quenched from the melt with the learned potential PET-MAD, which also gave the vibrations, and relaxed with its cell in r²SCAN (our DFT code). The gap with vibrations is from one snapshot, so its difference from the gap at rest is noisy. A gap is at Γ. It passes over one filled level for every 20 anions, and up to as many empty ones that are spread over fewer than ten atoms. The optical permittivity is from r²SCAN in VASP.", "check_against_measurements": {"summary": "This method failed its check, against internal photoemission from one group on 12 channels and photoemission from seven groups on silicon. Between channels, a change in the insulator's conduction edge over the channel's valence edge was 0.68 eV off (root mean square), where 0.5 was allowed and predicting no change gives 0.70. A change of insulator was 0.69 eV off for electrons, against 0.64, and 0.87 for holes, against 0.92. Without silica, both were about twice as far off as predicting no change. Against internal photoemission, the conduction edges of insulators other than silica lay 0.5 eV too low on silicon, on average, and 0.5 eV too high on germanium. Barriers for holes were 0.7 eV too high on average, and Al₂O₃'s and HfO₂'s on silicon 0.9 to 2.3 eV too high. Nine of the alloy channels weren't compared, SiGe among them. The channel's gap, which the barrier for electrons subtracts, is unchecked, as are the density, the permittivity and the bonds.", "properties": {}}, "caveats": ["By our own rule, a cell is partly crystallised if its cations' strongest Bragg peak is over half a perfect crystal's. Glassy ones have 0.15 to 0.4 of it, and some lie between.", "The hybrid's gaps of these glasses can miss those of real films by about 2 eV either way. Silica's is 9.9 eV against a measured 8.9 (Afanas'ev and Stesmans, 2000)."], "quench_ps": 13.8, "partly_crystallised": false, "density_g_cm3": 6.349, "optical_permittivity_zz": 3.11, "gap_ev": {"r2scan": 4.825, "hse06": 5.905, "dielectric_dependent_pbe0": 7.358, "dielectric_dependent_pbe0_with_vibrations": 7.253}, "cations": {"Hf": {"anions_around": 6.042, "median_bond_angstrom": 2.089}, "P": {"anions_around": 4.0, "median_bond_angstrom": 1.53}}, "largest_force_left_ev_angstrom": 0.038, "structure_from_learned_potential": {"lattice_angstrom": [[11.274, 0.0, 0.0], [0.0, 11.274, 0.0], [0.0, 0.0, 11.274]], "sites_fractional": [["Hf", 0.1111, 0.8806, 0.8763], ["O", 0.0858, 0.2389, 0.0407], ["P", 0.5914, 0.0137, 0.1505], ["Hf", 0.5806, 0.293, 0.6376], ["O", 0.2847, 0.1624, 0.2371], ["Hf", 0.2964, 0.8306, 0.4843], ["P", 0.7143, 0.3719, 0.4039], ["P", 0.9896, 0.0508, 0.3233], ["O", 0.1399, 0.9737, 0.7215], ["Hf", 0.0671, 0.4126, 0.1055], ["O", 0.1598, 0.6916, 0.8381], ["O", 0.3521, 0.7421, 0.034], ["Hf", 0.8476, 0.1309, 0.7863], ["O", 0.3729, 0.9836, 0.3976], ["O", 0.7667, 0.9779, 0.8192], ["O", 0.6839, 0.4263, 0.6744], ["O", 0.9008, 0.1154, 0.2458], ["Hf", 0.2459, 0.1165, 0.4046], ["O", 0.2435, 0.1943, 0.8536], ["O", 0.5409, 0.1096, 0.5803], ["Hf", 0.0961, 0.7893, 0.2127], ["O", 0.4829, 0.3321, 0.182], ["Hf", 0.9845, 0.6259, 0.8419], ["O", 0.0594, 0.5219, 0.9629], ["O", 0.644, 0.8984, 0.5887], ["O", 0.2544, 0.4024, 0.061], ["O", 0.274, 0.5195, 0.5177], ["O", 0.4604, 0.0291, 0.8247], ["Hf", 0.2917, 0.6052, 0.7114], ["P", 0.0177, 0.1643, 0.9535], ["O", 0.5415, 0.9149, 0.0722], ["Hf", 0.7935, 0.5366, 0.5991], ["O", 0.0991, 0.7865, 0.0349], ["Hf", 0.1885, 0.5534, 0.3551], ["O", 0.8278, 0.4154, 0.4654], ["O", 0.1371, 0.4025, 0.27], ["P", 0.5278, 0.2573, 0.0793], ["Hf", 0.3083, 0.3315, 0.2341], ["O", 0.4658, 0.7298, 0.4652], ["Hf", 0.0197, 0.9363, 0.585], ["O", 0.6574, 0.2771, 0.0521], ["O", 0.5954, 0.838, 0.8145], ["O", 0.2273, 0.7352, 0.6091], ["O", 0.4234, 0.3, 0.7324], ["O", 0.3602, 0.5075, 0.3069], ["O", 0.9793, 0.7739, 0.5241], ["O", 0.9318, 0.9834, 0.4245], ["O", 0.733, 0.3239, 0.2801], ["O", 0.7136, 0.0556, 0.1192], ["O", 0.2276, 0.4276, 0.7265], ["Hf", 0.3176, 0.3527, 0.8806], ["Hf", 0.4609, 0.5412, 0.4521], ["O", 0.073, 0.1451, 0.3742], ["O", 0.8311, 0.6811, 0.9081], ["P", 0.9392, 0.6891, 0.4256], ["O", 0.1434, 0.6061, 0.1728], ["O", 0.9032, 0.3683, 0.1205], ["O", 0.422, 0.9046, 0.6068], ["O", 0.8134, 0.6522, 0.4529], ["O", 0.7043, 0.6834, 0.673], ["O", 0.9492, 0.7449, 0.2997], ["O", 0.6284, 0.4825, 0.4054], ["Hf", 0.3036, 0.3371, 0.5903], ["O", 0.0642, 0.9632, 0.2447], ["O", 0.6642, 0.2695, 0.4772], ["O", 0.4018, 0.741, 0.7857], ["O", 0.2152, 0.7423, 0.3416], ["O", 0.1668, 0.9572, 0.4868], ["O", 0.505, 0.1238, 0.1193], ["O", 0.052, 0.0319, 0.9545], ["O", 0.0098, 0.2115, 0.8254], ["O", 0.4573, 0.2794, 0.9677], ["Hf", 0.2944, 0.0681, 0.7537], ["Hf", 0.8044, 0.2274, 0.1457], ["O", 0.9621, 0.8154, 0.7712], ["O", 0.8801, 0.1615, 0.9815], ["O", 0.2778, 0.9321, 0.8952], ["Hf", 0.2292, 0.6242, 0.0041], ["O", 0.0248, 0.5827, 0.4271], ["Hf", 0.4353, 0.8538, 0.9258], ["Hf", 0.5358, 0.9791, 0.4642], ["O", 0.5847, 0.9894, 0.2855], ["Hf", 0.6036, 0.0137, 0.7281], ["O", 0.6837, 0.1814, 0.7472], ["O", 0.3316, 0.5365, 0.887], ["O", 0.4595, 0.5835, 0.6371], ["O", 0.9131, 0.0615, 0.6474], ["Hf", 0.7751, 0.7953, 0.7939], ["O", 0.4631, 0.3754, 0.5243], ["O", 0.2766, 0.2945, 0.4157], ["O", 0.2736, 0.1556, 0.5937], ["Hf", 0.5256, 0.7515, 0.6522], ["O", 0.9332, 0.5438, 0.7015]]}, "structure_after_r2scan": {"lattice_angstrom": [[11.665, 0.121, -0.126], [0.121, 11.157, -0.128], [-0.126, -0.128, 11.012]], "sites_fractional": [["Hf", 0.1115, 0.8785, 0.8719], ["O", 0.0819, 0.2434, 0.0339], ["P", 0.5976, 0.0136, 0.156], ["Hf", 0.5815, 0.2986, 0.6426], ["O", 0.2861, 0.1587, 0.2226], ["Hf", 0.2987, 0.8326, 0.4815], ["P", 0.7123, 0.3679, 0.409], ["P", 0.9986, 0.0597, 0.3094], ["O", 0.137, 0.9715, 0.7156], ["Hf", 0.0636, 0.4158, 0.1066], ["O", 0.1599, 0.6871, 0.8324], ["O", 0.3413, 0.7451, 0.0399], ["Hf", 0.8408, 0.1285, 0.7824], ["O", 0.3742, 0.9804, 0.3924], ["O", 0.762, 0.9792, 0.8229], ["O", 0.6856, 0.4289, 0.6798], ["O", 0.9117, 0.1248, 0.2301], ["Hf", 0.2488, 0.1143, 0.3931], ["O", 0.2472, 0.1924, 0.8422], ["O", 0.5346, 0.1128, 0.5877], ["Hf", 0.0919, 0.7863, 0.2112], ["O", 0.4849, 0.3328, 0.1918], ["Hf", 0.982, 0.6311, 0.845], ["O", 0.0604, 0.5223, 0.9615], ["O", 0.631, 0.8985, 0.596], ["O", 0.2498, 0.4034, 0.0579], ["O", 0.2805, 0.5178, 0.5205], ["O", 0.4556, 0.0281, 0.8352], ["Hf", 0.2939, 0.6046, 0.7108], ["P", 0.0145, 0.1645, 0.9473], ["O", 0.5468, 0.9112, 0.0793], ["Hf", 0.7887, 0.5383, 0.6013], ["O", 0.0941, 0.7817, 0.0303], ["Hf", 0.192, 0.5533, 0.358], ["O", 0.8245, 0.4083, 0.4703], ["O", 0.1439, 0.4005, 0.2703], ["P", 0.5286, 0.2579, 0.0846], ["Hf", 0.3101, 0.3294, 0.2266], ["O", 0.4628, 0.7307, 0.4668], ["Hf", 0.0228, 0.9449, 0.5717], ["O", 0.6517, 0.2783, 0.0514], ["O", 0.5941, 0.8383, 0.825], ["O", 0.2353, 0.7382, 0.6071], ["O", 0.4293, 0.3081, 0.7352], ["O", 0.3571, 0.5088, 0.3051], ["O", 0.9821, 0.7781, 0.5273], ["O", 0.9416, 0.9947, 0.411], ["O", 0.7292, 0.3214, 0.2805], ["O", 0.7151, 0.0545, 0.125], ["O", 0.2309, 0.4249, 0.7231], ["Hf", 0.3167, 0.3502, 0.8802], ["Hf", 0.4613, 0.538, 0.4519], ["O", 0.0805, 0.1528, 0.364], ["O", 0.8307, 0.6776, 0.9146], ["P", 0.9448, 0.6872, 0.4273], ["O", 0.1384, 0.6028, 0.1734], ["O", 0.9043, 0.3729, 0.123], ["O", 0.4144, 0.91, 0.6151], ["O", 0.8245, 0.6505, 0.4535], ["O", 0.6997, 0.6862, 0.6741], ["O", 0.9519, 0.7442, 0.2997], ["O", 0.6303, 0.4828, 0.4144], ["Hf", 0.3118, 0.332, 0.5887], ["O", 0.0685, 0.9661, 0.2318], ["O", 0.6642, 0.2654, 0.4805], ["O", 0.4041, 0.74, 0.7926], ["O", 0.2134, 0.7418, 0.3395], ["O", 0.1695, 0.9593, 0.4759], ["O", 0.512, 0.1235, 0.1238], ["O", 0.0511, 0.0321, 0.9529], ["O", 0.003, 0.2068, 0.8163], ["O", 0.4513, 0.2768, 0.975], ["Hf", 0.2952, 0.0552, 0.7478], ["Hf", 0.8042, 0.2345, 0.14], ["O", 0.9566, 0.8136, 0.7872], ["O", 0.881, 0.1635, 0.9767], ["O", 0.275, 0.9284, 0.8924], ["Hf", 0.2273, 0.6214, 0.0038], ["O", 0.0323, 0.5825, 0.4294], ["Hf", 0.4294, 0.8536, 0.9356], ["Hf", 0.5306, 0.98, 0.4682], ["O", 0.5902, 0.993, 0.294], ["Hf", 0.5965, 0.0165, 0.7412], ["O", 0.6799, 0.1824, 0.7523], ["O", 0.3328, 0.5364, 0.8886], ["O", 0.4609, 0.5825, 0.6393], ["O", 0.9041, 0.0527, 0.6425], ["Hf", 0.7701, 0.7947, 0.8041], ["O", 0.4654, 0.3712, 0.5195], ["O", 0.2858, 0.2906, 0.409], ["O", 0.2789, 0.1514, 0.5881], ["Hf", 0.5219, 0.7518, 0.659], ["O", 0.927, 0.5461, 0.7017]]}, "run_times": ["r²SCAN and HSE06 on the channel's crystal in our DFT code (8 atoms): 44 s on 16 vCPUs (Intel Xeon).", "melt, quench and vibrations of the glass with PET-MAD, 6 runs (93 atoms): 1,009 to 1,897 s each on 4 vCPUs (AMD EPYC, Intel Xeon).", "r²SCAN relaxation of the glass in our DFT code, 6 runs (93 atoms): 113 to 845 s each on 16 vCPUs (AMD EPYC).", "levels of the glass in our DFT code, once with HSE06 and twice with dielectric-dependent PBE0, 6 runs (93 atoms): 370 to 1,429 s each on 16 vCPUs (AMD EPYC, Intel Xeon).", "melt and quench of the insulator on the channel with PET-MAD, 10 runs (228 atoms): 677 to 1,354 s each on 16 vCPUs (AMD EPYC, Intel Xeon).", "r²SCAN relaxation of the stack in our DFT code, 10 runs (228 atoms): 340 to 886 s each on 16 vCPUs (AMD EPYC, Intel Xeon)."]}